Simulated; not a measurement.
{"formula": "KIO3", "space_group": "R3m", "property": "relaxed structure and ground state", "method": {"name": "LDA", "program": "dft", "in_general": "The crystal is relaxed with density functional theory in a plane-wave PAW code, using LDA, the local density approximation, with spin. DFT starts from a learned potential's guess (PET-MAD or PET-OMat) where that lies near the starting structure, and from the starting structure too where the guess goes far. A few collinear magnetic orders are tried wherever a moment survives, and the relaxation keeps the starting symmetry unless such an order lowers it. All this is at 0 K, for perfectly ordered crystals, without zero-point energy, spin–orbit coupling, a Hubbard U or long-range dispersion forces.", "caveats": ["Its PAW files were made for PBE, and in tests two programs' LDA formation energies typically differed by 0.01 eV per atom, and by 0.02 in oxides.", "At room temperature the crystal is triclinic, so a measurement may be of that form and not of this one."]}, "values": {"volume_Å3_per_atom": 15.89, "density_g_per_cm3": 4.47, "formation_energy_eV_per_atom": -1.2, "band_gap_eV": 1.83, "least_direct_gap_eV": 1.83, "magnetic_order": "none"}, "structure": {"cell": {"a": 6.045, "c": 7.531}, "sites": [["K", "3a", 0, 0, 0], ["I", "3a", 0, 0, 0.5], ["O", "9b", 0.1526, 0.8474, 0.38]], "relaxed_in": "LDA", "starting_structure": "a calculated one from the Materials Project", "before_relaxation": {"space_group": "R3m", "cell": {"a": 6.203, "c": 7.864}, "sites": [["K", "3a", 0, 0, 0], ["I", "3a", 0, 0, 0.4985], ["O", "9b", 0.1488, 0.8512, 0.3883]]}}, "notes_on_the_results": {"notes": ["Relaxed KIO₃: space group R3m, 5 atoms in the primitive cell, 15.89 Å³ per atom, 4.47 g/cm³", "Neighbours: K has 12 O (3 at 2.87, 6 at 3.05 and 3 at 3.28 Å) [KO₁₂ cuboctahedron]. I has 6 O (3 at 1.84 and 3 at 2.48 Å) [IO₃ trigonal pyramid]. O has 2 I at 1.84 and 2.48 Å (169° apart) and 4 K (1 at 2.87, 2 at 3.05 and 1 at 3.28 Å).", "Formation energy: −1.200 eV per atom, from bcc K (space group Im-3m), solid I₂ (space group Cmce) and O₂ molecules.", "Magnetism: no moments survive from a start with parallel spins.", "Band gap (LDA): 1.83 eV, direct, at the zone-boundary point k = (0, 0, 1.5). Here k is in the reciprocal axes of the conventional cell."]}, "run_times": {"this_calculation": ["LDA single point, 2 runs (5 atoms): 2 s (108 k-points, spin-polarised) and 2 s (500 k-points) on 4 vCPUs (AMD EPYC).", "LDA relaxation (5 atoms, 108 k-points, 8 steps): 6 s on 4 vCPUs (AMD EPYC).", "LDA single point with band energies, 2 runs (5 atoms, 108 k-points): 2 s (bands at 3 k-points) and 4 s (bands at 101 k-points) on 4 vCPUs (AMD EPYC).", "Together these used 64 vCPU-seconds."]}}